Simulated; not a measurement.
{"formula": "HfZr2NiPd3As4", "space_group": "Pm", "property": "electric field gradients and quadrupole couplings", "method": {"name": "r²SCAN", "program": "our DFT code", "known_error": "In our tests on 74 crystals, 83 quadrupole couplings of various elements lay typically 10% from the measured ones, and within 25% four times in five, though small ones can be far off."}, "notes": ["The gradients are for atoms at rest. Vzz is the tensor's principal value of largest size. A coupling is the size of eQVzz/h, for the isotope's tabulated quadrupole moment Q (Stone, IAEA, INDC(NDS)-0833, 2021). A site's number counts its element's sites in the structure's order.", "Spin–orbit coupling is left out, which can move the gradients at and beside Hf. In our tests it moved some heavy elements' by next to nothing, and Bi's in Bi₂Se₃ by over half.", "The gradient at Ni is less sure than the known error says. In our repeats of gradients over 0.3 × 10²¹ V/m² that passed our other checks, our DFT code's and VASP's sizes differed by over a quarter at 17 of 48 sites of Ni and 12 of 44 of Ir, against 4% of all others."], "caution": "Some of these results are doubtful; see the notes after them.", "structure": {"cell": {"a": 6.589, "b": 3.893, "c": 7.588, "beta": 90.34}, "sites": [["Hf", "1a", 0, 0, 0], ["Zr", "1a", 0.4948, 0, 0.8701], ["Zr", "1b", 0.9251, 0.5, 0.3791], ["Ni", "1b", 0.8318, 0.5, 0.7486], ["Pd", "1a", 0.0872, 0, 0.6306], ["Pd", "1a", 0.6108, 0, 0.2558], ["Pd", "1b", 0.3108, 0.5, 0.132], ["As", "1a", 0.2128, 0, 0.3185], ["As", "1a", 0.6992, 0, 0.5769], ["As", "1b", 0.2132, 0.5, 0.8067], ["As", "1b", 0.7172, 0.5, 0.0504]], "relaxed_in": "r²SCAN", "starting_structure": "a calculated one from the Open Quantum Materials Database"}, "values": {"sites": {"Hf": {"Vzz_1e21_V_per_m2": -6.61, "asymmetry": 0.08, "isotope": "177Hf", "quadrupole_coupling_size_MHz": 539, "highest_NQR_line_MHz": 115}, "Zr1": {"Vzz_1e21_V_per_m2": -3.4, "asymmetry": 0.46, "isotope": "91Zr", "quadrupole_coupling_size_MHz": 14.4, "highest_NQR_line_MHz": 4.17}, "Zr2": {"Vzz_1e21_V_per_m2": 4.96, "asymmetry": 0.59, "isotope": "91Zr", "quadrupole_coupling_size_MHz": 21.1, "highest_NQR_line_MHz": 5.98}, "Ni": {"Vzz_1e21_V_per_m2": 3.84, "asymmetry": 0.38, "isotope": "61Ni", "quadrupole_coupling_size_MHz": 15.1, "highest_NQR_line_MHz": 7.7}, "Pd1": {"Vzz_1e21_V_per_m2": null}, "Pd2": {"Vzz_1e21_V_per_m2": null}, "Pd3": {"Vzz_1e21_V_per_m2": null}, "As1": {"Vzz_1e21_V_per_m2": -2.74, "asymmetry": 0.57, "Vzz_axis": "along b", "isotope": "75As", "quadrupole_coupling_size_MHz": 20.6, "highest_NQR_line_MHz": 10.8}, "As2": {"Vzz_1e21_V_per_m2": -14.4, "asymmetry": 0.88, "Vzz_axis": "towards a neighbouring Zr", "isotope": "75As", "quadrupole_coupling_size_MHz": 108, "highest_NQR_line_MHz": 60.7}, "As3": {"Vzz_1e21_V_per_m2": 11.5, "asymmetry": 0.24, "Vzz_axis": "towards a neighbouring Pd", "isotope": "75As", "quadrupole_coupling_size_MHz": 86.2, "highest_NQR_line_MHz": 43.5}, "As4": {"Vzz_1e21_V_per_m2": 7.39, "asymmetry": 0.38, "Vzz_axis": "at 16° to its shortest bond (to Ni)", "isotope": "75As", "quadrupole_coupling_size_MHz": 55.6, "highest_NQR_line_MHz": 28.5}}}, "ground_state": {"method": "r²SCAN", "program": "our DFT code", "energy_above_hull_meV_per_atom": 19, "magnetic_order": "none"}, "notes_on_the_results": {"notes": ["In 10²¹ V/m², Vzz comes out as −2.68 (asymmetry 0.01) at Pd1, −3.65 (asymmetry 0.66) at Pd2 and +2.52 (asymmetry 0.55) at Pd3. That isn't given as a value, since it's what is left of large parts that cancel, on which our codes have disagreed.", "By Löwdin's projections, As2's p orbital along the axis of Vzz holds 1.35 electrons, and the two across it 1.23 each on average; As3's p orbital along the axis of Vzz holds 1.21 electrons, and the two across it 1.31 each on average; As4's p orbital along the axis of Vzz holds 1.27 electrons, and the two across it 1.31 each on average. These counts move charge from anions to cations, so they compare only between sites with like neighbours, and to about 0.03 electron. In our tests an imbalance of under 0.2 electron followed the gradient poorly.", "At Hf, Zr1, Zr2 and Ni, a coarser mesh of k-points may change the gradient by up to a quarter, or by 0.04 × 10²¹ V/m² where it is small.", "Where the asymmetry is near 1, Vzz's sign and axis say little."]}, "run_times": {"this_property": ["Our DFT code, r²SCAN single point with electric field gradients, 2 runs (11 atoms): 43 s (450 k-points) and 80 s (924 k-points) on 16 vCPUs (Intel Xeon).", "Our DFT code, r²SCAN single point (11 atoms, 450 k-points): 75 s on 16 vCPUs (Intel Xeon).", "Together these used 53 vCPU-minutes."]}}